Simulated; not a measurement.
{"formula": "Zr3Zn5", "space_group": "Cmcm", "property": "electric field gradients and quadrupole couplings", "method": {"name": "r²SCAN", "program": "dft", "known_error": "In our tests on 74 crystals, 83 quadrupole couplings of various elements lay typically 10% from the measured ones, and within 25% four times in five, though small ones can be far off."}, "notes": ["The gradients are for atoms at rest. Vzz is the tensor's principal value of largest size. A coupling is the size of eQVzz/h, for the isotope's tabulated quadrupole moment Q (Stone, IAEA, INDC(NDS)-0833, 2021). A site's number counts its element's sites in the structure's order."], "caution": "Some of these results are doubtful; see the notes after them.", "structure": {"cell": {"a": 8.866, "b": 6.797, "c": 9.245}, "sites": [["Zr", "4c", 0, 0.145, 0.25], ["Zr", "8e", 0.2997, 0, 0], ["Zn", "4c", 0, 0.5441, 0.25], ["Zn", "8f", 0, 0.1773, 0.5485], ["Zn", "8g", 0.2095, 0.799, 0.25]], "relaxed_in": "r²SCAN", "starting_structure": "a calculated one from the Alexandria database"}, "values": {"sites": {"Zr1": {"Vzz_1e21_V_per_m2": 3.77, "asymmetry": 0.39, "isotope": "91Zr", "quadrupole_coupling_size_MHz": 16.0, "highest_NQR_line_MHz": 4.68}, "Zr2": {"Vzz_1e21_V_per_m2": 6.24, "asymmetry": 0.07, "isotope": "91Zr", "quadrupole_coupling_size_MHz": 26.6, "highest_NQR_line_MHz": 7.96}, "Zn1": {"Vzz_1e21_V_per_m2": -4.74, "asymmetry": 0.37, "Vzz_axis": "along c", "isotope": "67Zn", "quadrupole_coupling_size_MHz": 14.0, "highest_NQR_line_MHz": 4.09}, "Zn2": {"Vzz_1e21_V_per_m2": 3.35, "asymmetry": 0.19, "Vzz_axis": "towards a neighbouring Zr", "isotope": "67Zn", "quadrupole_coupling_size_MHz": 9.89, "highest_NQR_line_MHz": 2.95}, "Zn3": {"Vzz_1e21_V_per_m2": 4.03, "asymmetry": 0.84, "Vzz_axis": "at 13° to its shortest bond (to Zn)", "isotope": "67Zn", "quadrupole_coupling_size_MHz": 11.9, "highest_NQR_line_MHz": 3.23}}}, "ground_state": {"method": "r²SCAN", "program": "dft", "energy_above_hull_meV_per_atom": 45, "magnetic_order": "none"}, "notes_on_the_results": {"notes": ["At Zr1 and Zr2, a coarser mesh of k-points may change the gradient by up to a quarter, or by 0.04 × 10²¹ V/m² where it is small.", "Where the asymmetry is near 1, Vzz's sign and axis say little."]}, "run_times": {"this_property": ["r²SCAN single point with electric field gradients, 2 runs (16 atoms): 13 s (360 k-points) and 20 s (768 k-points) on 16 vCPUs (AMD EPYC)."]}}